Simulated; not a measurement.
{"material": "AlN with Lu on 4.17% of the cation sites, stress-free", "series": ["AlN with 2 X on cation sites, in a cell of 48 formula units, stress-free: the element X changes", "Wurtzites with 2 Lu on cation sites, in a cell of 48 formula units, stress-free: the host changes", "AlN with n Lu on cation sites, in a cell of 48 formula units, stress-free: the number n changes"], "method": "Plane-wave PAW DFT in our DFT code, with static nuclei, in a neutral periodic cell of 48 formula units, Al46Lu2N48. Structures were searched with the learned potential PET-MAD, which also proposed the steps, and relaxed on r²SCAN+rVV10's forces at the k-point (¼, ¼, ¼). Values in r²SCAN, PBEsol and LDA are each relaxed again in that functional, on its own lattice, and HSE06's are single points on the r²SCAN+rVV10 structures. Energies, gaps and charges are taken on four k-points that include Γ, after a search for lower electronic states, which also tries spin in the main method, and in the others if the gap is narrow. A gap is between the last filled and the first empty level there, a defect's included. The smooth cutoff is centred at 570 eV, or 510 eV in HSE06. The cell's size and c/a are free, and it keeps its hexagonal shape. The cations are in one fixed quasi-random arrangement. Coordinations are Hoppe's effective ones, with their weighted bond lengths. The dopants' and vacancies' sites aren't searched again in the reversed state, so it can differ in energy. Uniform reversal is a climbing elastic band on which the columns of atoms along c are held in step. The atoms are otherwise free. A barrier is its top over the starting state. That top wasn't tested for a second unstable direction, so a lower way may lie beside it. The polarisation is half the charge that a reversal moves along c, by Berry phases. Those phases, and the images' and the reversed state's energies, are at (¼, ¼, ¼). The steepest slope is the field along c at which the band's own path would run downhill throughout. Nothing is relaxed in a field, so it only estimates the intrinsic coercive field. Real films switch by nuclei and moving walls, at lower fields. The free path holds no atoms, and its barrier depends on the cell's size. It was searched with PET-MAD, on which its way between the saddles rests. The other methods have only the saddle that is highest in the main one.", "known_errors": ["The checks against measurements give mean differences, for r²SCAN+rVV10 unless another method is named. Our marks were set beforehand. A value's is in brackets, and changes between compositions or stresses have to be within 50% of their size, with 80% going the right way.", "The polarisation, against the remanent one of AlScN, AlBN, AlYN, AlGdN, GaScN and ZnMgO films: 7% off on 15 values (mark 10%); the changes are 37% off; 6 of 6 go the right way. This met our marks.", "The steepest slope of a uniform reversal's energy against its polarisation, in stress-free cells, against alloy films' coercive fields: 4.0 times as large on 9 values (mark 50%). This missed our marks. In clamped AlScN it's 6 times. Films switch by nuclei and moving walls.", "That slope's relative changes, against those of coercive fields: the changes are 39% off; 12 of 14 go the right way. This met our marks.", "Barriers have no measured values. Other dopants weren't checked, nor the effects of vacancies.", "VASP's r²SCAN+rVV10 differs by 1% on 6 barriers (of 228 meV per formula unit on average).", "In undoped crystals, on 24 barriers (of 409 meV per formula unit on average), the differences from the RPA are 3% for r²SCAN+rVV10, 4% for r²SCAN, 8% for PBEsol, 4% for LDA and 2% for HSE06.", "The free path is searched twice, the second time harder, and the lower sound one is kept. ", "Our DFT code warns that the Berry phases' mesh is coarse, but 2×2×4 k-points changed 7 polarisations by 0.2% at most.", "Another quasi-random arrangement of the dopants changed 12 uniform barriers by 4% on average, and 19 meV per formula unit at most."], "starting_state": {"r²SCAN+rVV10": {"a_A": 3.129, "c_A": 4.996, "c_over_a": 1.597, "mean_u": 0.3825, "least_and_most_buckling_of_a_column_A": [0.44, 0.62], "volume_per_cation_site_A3": 21.18, "by_element": {"Al": {"coordination": 4.0, "bond_A": 1.893, "bader_charge_e": 2.5}, "Lu": {"coordination": 4.0, "bond_A": 2.127, "bader_charge_e": 1.93}, "N": {"coordination": 3.9, "bond_A": 1.897, "bader_charge_e": -2.48}}}, "gap_eV": {"r²SCAN+rVV10": 4.73, "HSE06": 5.46}}, "uniform_reversal": {"by the layered hexagonal structure": {"motion": "Each buckled layer flattens, and buckles the other way.", "barrier_meV_per_formula_unit": {"r²SCAN+rVV10": 217.5, "r²SCAN": 226.4, "PBEsol": 183.8, "LDA": 182.7, "HSE06": 215.6}, "polarisation_uC_per_cm2": {"r²SCAN+rVV10": 132.0, "r²SCAN": 131.8, "PBEsol": 130.9, "LDA": 133.0}, "steepest_slope_as_a_field_there_and_back_MV_per_cm": {"r²SCAN+rVV10": [29.9, 30.0], "r²SCAN": [31.0, 31.2], "PBEsol": [26.0, 26.0], "LDA": [26.3, 26.3]}, "reversed_state's_energy_meV_per_formula_unit": {"r²SCAN+rVV10": 0.0, "r²SCAN": 0.0, "PBEsol": 0.0, "LDA": 0.0}, "r²SCAN+rVV10": {"anions'_mean_travel_against_the_cations_A": 1.174, "effective_charge_of_an_anion_over_that_travel_e": -2.97, "images": {"charge_switched_uC_per_cm2": [0.0, 8.3, 20.6, 39.0, 64.9, 98.8, 132.4, 165.2, 198.8, 224.8, 243.3, 255.7, 264.0], "energy_meV_per_formula_unit": [0.0, 16.9, 64.1, 131.8, 193.7, 217.6, 212.2, 217.6, 194.2, 132.6, 64.4, 16.9, 0.0], "largest_force_left_eV_per_A": 0.07}}, "top": {"r²SCAN+rVV10": {"a_A": 3.292, "c_A": 4.272, "c_over_a": 1.298, "mean_u": 0.4725, "least_and_most_buckling_of_a_column_A": [0.09, 0.12], "volume_per_cation_site_A3": 20.04, "by_element": {"Al": {"coordination": 4.3, "bond_A": 1.933, "bader_charge_e": 2.52}, "Lu": {"coordination": 4.8, "bond_A": 2.145, "bader_charge_e": 1.92}, "N": {"coordination": 4.3, "bond_A": 1.937, "bader_charge_e": -2.5}}}, "gap_eV": {"r²SCAN+rVV10": 3.69, "HSE06": 4.42}}}}, "lowest_free_path_found": {"search": "PET-MAD relaxed 10 paths, towards 1 reversed state. The one that was kept, by its r²SCAN+rVV10 top, began as the route by the layered hexagonal structure, taken by single columns. It has 22 high summits in PET-MAD, of which r²SCAN+rVV10 refined 1.", "barrier_meV_per_formula_unit": {"r²SCAN+rVV10": 86.0, "r²SCAN": 82.3, "PBEsol": 84.3, "LDA": 87.7, "HSE06": 82.5}, "r²SCAN+rVV10": {"barrier_eV_per_cell": 4.13, "barrier_over_the_lowest_uniform_one": 0.4, "columns_at_the_top": {"under a fifth of the way": 7, "on their way": 1, "over four fifths of the way": 16}}, "top": {"r²SCAN+rVV10": {"a_A": 3.138, "c_A": 5.065, "c_over_a": 1.614, "mean_u": 0.5456, "least_and_most_buckling_of_a_column_A": [-0.65, 0.65], "volume_per_cation_site_A3": 21.59, "by_element": {"Al": {"coordination": 3.9, "bond_A": 1.888, "bader_charge_e": 2.5}, "Lu": {"coordination": 4.0, "bond_A": 2.137, "bader_charge_e": 1.94}, "N": {"coordination": 3.9, "bond_A": 1.892, "bader_charge_e": -2.48}}}, "gap_eV": {"r²SCAN+rVV10": 4.19, "HSE06": 4.9}}}, "changes": {"from": "AlN, stress-free", "the barrier to uniform reversal by the layered hexagonal structure, in meV per formula unit": {"r²SCAN+rVV10": -8.7, "r²SCAN": -8.4, "PBEsol": -10.7, "LDA": -11.4, "HSE06": -8.0, "methods_agree_on_the_sign": "yes"}, "the barrier on the lowest free path found, in meV per formula unit": {"r²SCAN+rVV10": -9.0, "r²SCAN": -9.1, "PBEsol": -8.2, "LDA": -8.3, "HSE06": -9.5, "methods_agree_on_the_sign": "yes"}, "the polarisation that reverses by the layered hexagonal structure, in μC/cm²": {"r²SCAN+rVV10": -3.0, "r²SCAN": -2.9, "PBEsol": -2.9, "LDA": -3.0, "methods_agree_on_the_sign": "yes"}}, "r²SCAN+rVV10_structure_at_the_top_by_the_layered_hexagonal_structure": {"cell_A": [[9.875, 0.0, 0.0], [0.0, 11.402, 0.0], [0.0, 0.0, 8.543]], "fractional_positions": {"Al": "0.9993 0.0021 0.9763; 0.1645 0.2529 0.9765; 0.0020 0.1672 0.2281; 0.1654 0.4187 0.2264; 0.9979 0.0001 0.4788; 0.1649 0.2562 0.4785; 0.0009 0.1673 0.7268; 0.1663 0.4186 0.7287; 0.9988 0.4997 0.9767; 0.1661 0.7465 0.9764; 0.0025 0.6662 0.2279; 0.1617 0.9133 0.2196; 0.9981 0.4993 0.4784; 0.1631 0.7464 0.4789; 0.0002 0.6650 0.7274; 0.1634 0.9143 0.7353; 0.3321 0.0015 0.9785; 0.5009 0.2507 0.9766; 0.3314 0.1723 0.2212; 0.4993 0.4129 0.2275; 0.5015 0.2534 0.4785; 0.3322 0.1712 0.7339; 0.4982 0.4161 0.7277; 0.3334 0.4999 0.9781; 0.4958 0.7500 0.9698; 0.3299 0.6668 0.2286; 0.5010 0.9178 0.2198; 0.3333 0.4996 0.4768; 0.5007 0.7481 0.4860; 0.3315 0.6652 0.7265; 0.5026 0.9173 0.7349; 0.6686 0.0014 0.9768; 0.8345 0.2482 0.9778; 0.6665 0.1666 0.2266; 0.8351 0.4111 0.2275; 0.6699 0.9998 0.4781; 0.8336 0.2478 0.4773; 0.6667 0.1669 0.7282; 0.8355 0.4133 0.7277; 0.6677 0.4941 0.9702; 0.8383 0.7531 0.9714; 0.8370 0.9213 0.2273; 0.6686 0.4957 0.4855; 0.8369 0.7527 0.4842; 0.6686 0.6656 0.7299; 0.8340 0.9191 0.7279", "Lu": "0.3319 0.0009 0.4742; 0.6679 0.6655 0.2243", "N": "0.0006 0.0037 0.2111; 0.1642 0.2533 0.2113; 0.0022 0.1667 0.4656; 0.1645 0.4204 0.4625; 0.0013 0.0010 0.7160; 0.1658 0.2528 0.7158; 0.0007 0.1676 0.9616; 0.1664 0.4190 0.9647; 0.9975 0.5001 0.2133; 0.1662 0.7464 0.2118; 0.9981 0.6639 0.4665; 0.1490 0.9067 0.4586; 0.9994 0.4990 0.7141; 0.1658 0.7492 0.7153; 0.0001 0.6648 0.9608; 0.1642 0.9142 0.9679; 0.3311 0.0028 0.2040; 0.5003 0.2488 0.2115; 0.3323 0.1859 0.4606; 0.5015 0.4183 0.4659; 0.3317 0.0009 0.7281; 0.5005 0.2497 0.7156; 0.3319 0.1702 0.9656; 0.4976 0.4162 0.9614; 0.3344 0.5000 0.2156; 0.4831 0.7566 0.2070; 0.3331 0.6669 0.4674; 0.5167 0.9081 0.4610; 0.3328 0.4992 0.7117; 0.4987 0.7504 0.7198; 0.3315 0.6643 0.9598; 0.5016 0.9181 0.9648; 0.6685 0.0006 0.2116; 0.8353 0.2464 0.2151; 0.6655 0.1664 0.4634; 0.8340 0.4140 0.4658; 0.6669 0.0012 0.7155; 0.8335 0.2477 0.7121; 0.6673 0.1676 0.9638; 0.8359 0.4132 0.9615; 0.6678 0.4809 0.2084; 0.8512 0.7603 0.2104; 0.6690 0.6639 0.4787; 0.8340 0.9185 0.4663; 0.6678 0.4963 0.7186; 0.8358 0.7522 0.7164; 0.6685 0.6657 0.9543; 0.8340 0.9192 0.9609"}}, "run_times": ["one route's r²SCAN+rVV10 relaxations and elastic bands in our DFT code, with starts and steps from PET-MAD (96 atoms): 649 s on 4 vCPUs (AMD EPYC).", "a search for paths with PET-MAD, and its r²SCAN+rVV10 saddles in our DFT code (96 atoms): 2,311 s on 8 vCPUs (AMD EPYC).", "a search for paths with PET-MAD, and its r²SCAN+rVV10 saddles in our DFT code (96 atoms): 4,153 s on 16 vCPUs (AMD EPYC).", "r²SCAN+rVV10 single points in our DFT code, with a search for lower electronic states and Bader charges (96 atoms): 139 s on 16 vCPUs (AMD EPYC).", "the phases, bands and saddle relaxed again in r²SCAN, in our DFT code, with steps from PET-MAD (96 atoms): 439 s on 8 vCPUs (AMD EPYC).", "r²SCAN single points in our DFT code, with a search for lower electronic states (96 atoms): 67 s on 16 vCPUs (AMD EPYC).", "the phases, bands and saddle relaxed again in PBEsol, in our DFT code, with steps from PET-MAD (96 atoms): 351 s on 8 vCPUs (AMD EPYC).", "PBEsol single points in our DFT code, with a search for lower electronic states (96 atoms): 45 s on 16 vCPUs (AMD EPYC).", "the phases, bands and saddle relaxed again in LDA, in our DFT code, with steps from PET-MAD (96 atoms): 274 s on 8 vCPUs (AMD EPYC).", "LDA single points in our DFT code, with a search for lower electronic states (96 atoms): 47 s on 16 vCPUs (AMD EPYC).", "HSE06 single points in our DFT code, with a search for lower electronic states (96 atoms): 33 s on one H200.", "r²SCAN+rVV10 single points in our DFT code, with a search for lower electronic states and Berry phases (96 atoms): 93 s on 8 vCPUs (AMD EPYC).", "r²SCAN single points in our DFT code, with a search for lower electronic states and Berry phases (96 atoms): 81 s on 16 vCPUs (AMD EPYC).", "PBEsol single points in our DFT code, with a search for lower electronic states and Berry phases (96 atoms): 73 s on 16 vCPUs (AMD EPYC).", "LDA single points in our DFT code, with a search for lower electronic states and Berry phases (96 atoms): 70 s on 16 vCPUs (AMD EPYC)."]}